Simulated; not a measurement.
{"formula": "PdAuF5", "space_group": "P-1", "property": "Bader charges", "method": {"name": "r²SCAN, with Bader's analysis of the density", "program": "our DFT code", "known_error": "In our tests on over 100 crystals, our DFT code's and VASP's mean charges of an element differed by 0.01 e in the median, and by about 0.3 e at most, in perchlorates, where our DFT code's match a calculation with all the electrons."}, "notes": ["Sites are numbered by element in the order of the structure's list, and are given only where an element's atoms differ by 0.05 e or more.", "A Bader charge is not an oxidation state: in a salt it's usually smaller, and in an alloy it also counts how the atoms share the space.", "Our own script averages the atoms' charges, and gives any maximum of the density on a bond between two like atoms of a non-metal or metalloid to those atoms.", "The values leave out spin–orbit coupling.", "The remaining notes are on the crystal's structure and ground state.", "r²SCAN can choose the wrong magnetic order, or give one to a crystal that really has none."], "caution": "The crystal's structure or ground state is in some doubt; see the notes after the results.", "structure": {"cell": {"a": 4.147, "b": 5.016, "c": 5.571, "alpha": 91.38, "beta": 101.3, "gamma": 110.84}, "sites": [["Pd", "1a", 0, 0, 0], ["Au", "1g", 0, 0.5, 0.5], ["F", "1d", 0.5, 0, 0], ["F", "2i", 0.1455, 0.3907, 0.8242], ["F", "2i", 0.2005, 0.249, 0.3603]], "relaxed_in": "r²SCAN", "starting_structure": "a calculated one, made by putting other elements into a structure from the Materials Project or the Crystallography Open Database and relaxing it with the learned potential PET-OMat"}, "values": {"mean_charges_e": {"Pd": 1.42, "Au": 1.52, "F": -0.59}, "charges_of_unlike_sites_e": {"F1": -0.67, "F2": -0.56, "F3": -0.58}, "mean_basin_volumes_Å3": {"Pd": 14.3, "Au": 19.5, "F": 14.1}}, "ground_state": {"method": "r²SCAN", "program": "our DFT code", "energy_above_hull_meV_per_atom": 27, "magnetic_order": "antiferromagnetic"}, "notes_on_the_results": {"notes": ["The remaining notes are on the crystal's structure and ground state.", "Without a U, the gap in r²SCAN of a compound with moments on an open d shell can be several times too narrow."]}, "run_times": {"this_property": ["Our DFT code, r²SCAN single point with Bader charges (14 atoms, 192 k-points, spin-polarised): 28 s on 16 vCPUs (AMD EPYC)."]}}